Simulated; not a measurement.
{"formula": "CaCoGa4", "space_group": "Pmma", "property": "optical response and colour of a metal", "method": {"name": "r²SCAN", "program": "dft", "known_error": "In our tests on 21 metals, its reflectance near 633 nm missed the measured one by 4 percentage points in the median, but by 19 to 28 in copper, TiN and AuAl₂, and in an earlier test by 38 in VN."}, "notes": ["The spectrum is that of independent particles, without local fields or spin–orbit coupling. The free electrons' damping isn't calculated, but taken as 0.1 eV. The transitions between bands are smeared by 0.1 eV, and their lifetimes, which would smooth peaks and dips, are left out.", "A reflectance is a flat surface's at normal incidence, and the colour is that of its mirror reflection in daylight. They and ε are means over polarisations. The film is free-standing and has that mean ε, and the sunlight is AM1.5G. The sphere is far smaller than the wavelength, and a value for a range is a mean over photon energy.", "The lowest plasmon is taken as the first energy at which ε₁ rises through zero with an ε₂ under 2, or under 5 if that zero is sharp. The strongest peak of energy loss can lie far higher. Over 8 eV ε₁ often grazes zero, so the plasmon can be many eV wide, and another zero could have counted. Its energy hasn't been tested against measurement.", "The remaining notes are on the crystal's structure and ground state.", "r²SCAN puts the magnetic metals Cr, Fe and Co too low in energy beside many of their compounds, so one that has been made can seem unstable, most of all where that element is among its competing phases."], "values": {"unscreened_plasma_energy_of_free_electrons_eV": 3.67, "least_unscreened_plasma_energy_over_polarisations_eV": 3.16, "polarisation_of_plasmon_and_onset": "along b", "lowest_plasmon_eV": 14.28, "interband_onset_eV": null, "reflectance_percent": {"450 nm": 57, "550 nm": 60, "633 nm": 61, "650 nm": 60}, "permittivity_at_633_nm": {"ε1": 4.1, "ε2": 35}, "interband_ε2": {"0.5 eV": 37, "0.75 eV": 18, "1 eV": 16, "1.25 eV": 22, "1.5 eV": 27, "2 eV": 34, "3 eV": 19, "5 eV": 9.0}, "colour_CIELAB": {"L*": 82, "a*": 0, "b*": 3, "C*": 3}, "sunlight_absorbed_by_an_opaque_piece_percent": 43, "daylight_through_a_10_nm_film_percent": 15, "width_of_hyperbolic_range_eV": 0.0, "absorption_of_a_small_sphere_in_water_um2_per_um3": {"400 to 700 nm": 11, "700 to 1350 nm": 3.3}, "mean_interband_ε2_from_800_to_2500_nm": 22}, "structure": {"cell": {"a": 7.656, "b": 3.899, "c": 6.821}, "sites": [["Ca", "2e", 0.25, 0, 0.3873], ["Co", "2e", 0.25, 0, 0.8178], ["Ga", "2a", 0, 0, 0], ["Ga", "2f", 0.25, 0.5, 0.053], ["Ga", "4j", 0.0695, 0.5, 0.6953]], "relaxed_in": "r²SCAN", "starting_structure": "a calculated one, made by putting other elements into a structure from the Materials Project or the Crystallography Open Database and relaxing it with the learned potential PET-OMat"}, "ground_state": {"method": "r²SCAN", "program": "dft", "energy_above_hull_meV_per_atom": 22, "magnetic_order": "none"}, "notes_on_the_results": {"notes": ["The free electrons' plasma energy is 3.67 eV (3.2 along a, 4.3 along b and 3.4 along c). The plasmon is given for light polarised along b, where the crystal conducts best. That polarisation's ε₁ first rises through zero at 0.98 eV, but with an ε₂ of 12 that is too damped to count as a plasmon. The lowest zero that is sharp, or has little loss, is the plasmon at 14.28 eV.", "Up to 8 eV, the mean ε₂ of the transitions between bands has a local peak of 38 at 1.8 eV. For light polarised along b, the ε₂ of the transitions between bands is already over 1 at 0.3 eV, the lowest energy that is looked at, so no onset is given. A clear window, in which it stays under 1 just above the plasmon, is looked for only where the plasmon lies under 5 eV.", "At 633 nm, by axis, ε is −2.7 + 36i along a, 13 + 26i along b and 2.2 + 44i along c. Depending on the polarisation, it reflects 64% along a, 53% along b and 65% along c, a contrast of 11 points by the unrounded values.", "The absorption of a small sphere of it in water has no strong, clear peak between 0.5 and 5 eV, but rises to 56 μm² per μm³ by 5 eV. The sphere's plasmon needs ε₁ near −3.5 and a small ε₂.", "From 1.84 eV to 2.83 eV, ε₁ is negative for one polarisation and positive for another, and that is the widest of several such stretches. But to count as hyperbolic it has to be larger in size than ε₂ in both, and no such range is 0.05 eV wide. Within that stretch it comes nearest at 2.56 eV, where ε is −6.1 + 23i along a, 6.2 + 23i along b and −4.6 + 21i along c."]}, "run_times": {"this_property": ["r²SCAN single point with independent-particle optics (12 atoms, 320 k-points, 160-point k-mesh for the optics, 161 bands, k·p interpolation between the k-points): 2.4 min on 4 vCPUs (AMD EPYC)."]}}